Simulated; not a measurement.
{"formula": "La2RuSe", "space_group": "P4mm", "property": "electric field gradients and quadrupole couplings", "method": {"name": "r²SCAN+rVV10", "program": "dft", "known_error": "In our tests on 74 crystals, 83 quadrupole couplings of various elements lay typically 10% from the measured ones, and within 25% four times in five, though small ones can be far off."}, "notes": ["The gradients are for atoms at rest. Vzz is the tensor's principal value of largest size. A coupling is the size of eQVzz/h, for the isotope's tabulated quadrupole moment Q (Stone, IAEA, INDC(NDS)-0833, 2021). A site's number counts its element's sites in the structure's order."], "caution": "Some of these results are doubtful; see the notes after them.", "structure": {"cell": {"a": 4.282, "c": 6.023}, "sites": [["La", "1a", 0, 0, 0], ["La", "1b", 0.5, 0.5, 0.4291], ["Ru", "1a", 0, 0, 0.3891], ["Se", "1b", 0.5, 0.5, 0.9261]], "relaxed_in": "r²SCAN+rVV10", "starting_structure": "a calculated one from the Alexandria database"}, "values": {"sites": {"La1": {"Vzz_1e21_V_per_m2": 26.1, "asymmetry": 0.0, "Vzz_axis": "along c (towards a neighbouring Ru)", "isotope": "139La", "quadrupole_coupling_size_MHz": 130, "highest_NQR_line_MHz": 27.9}, "La2": {"Vzz_1e21_V_per_m2": -11.9, "asymmetry": 0.0, "Vzz_axis": "along c (towards a neighbouring Se)", "isotope": "139La", "quadrupole_coupling_size_MHz": 59.2, "highest_NQR_line_MHz": 12.7}, "Ru": {"Vzz_1e21_V_per_m2": 5.21, "asymmetry": 0.0, "isotope": "101Ru", "quadrupole_coupling_size_MHz": 57.9, "highest_NQR_line_MHz": 17.4}, "Se": {"Vzz_1e21_V_per_m2": -4.79, "asymmetry": 0.0}}}, "ground_state": {"method": "r²SCAN+rVV10", "program": "dft", "energy_above_hull_meV_per_atom": 76, "magnetic_order": "none"}, "notes_on_the_results": {"notes": ["At Ru and Se, a coarser mesh of k-points may change the gradient by up to a quarter, or by 0.04 × 10²¹ V/m² where it is small."]}, "run_times": {"this_property": ["r²SCAN+rVV10 single point with electric field gradients, 2 runs (4 atoms): 14 s (3,528 k-points) and 26 s (8,788 k-points) on 16 vCPUs (AMD EPYC)."]}}